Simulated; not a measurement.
{"formula": "CdZn3S4", "space_group": "P-43m", "property": "point defect", "of": {"defect": "interstitial S"}, "method": {"name": "HSE06 supercell at one k-point, with the atoms held where r²SCAN left them after a search in PBEsol, and corrected for its size", "program": "VASP 6.6.1, with our DFT code for the band gap and the permittivities, and pydefect 0.10.1 for the correction", "known_error": "This sort of defect wasn't checked systematically, but donors' levels deeper than 0.1 eV were 0.3 eV from measured ones on average, and anion vacancies' 0.5 eV."}, "notes": ["Only its likeliest places were calculated, so a lower one may have been missed. Only the nearest neighbours are listed, so longer bonds may be left out.", "The remaining notes are on the crystal's structure and ground state.", "The gap in r²SCAN is typically 20 to 30% too narrow, by our tests."], "caution": "Some of these results are doubtful; see the notes after them.", "structure": {"cell": {"a": 5.511}, "sites": [["Cd", "1a", 0, 0, 0], ["Zn", "3c", 0, 0.5, 0.5], ["S", "4e", 0.2625, 0.2625, 0.2625]], "relaxed_in": "r²SCAN", "starting_structure": "a calculated one from the Materials Project"}, "values": {"host_band_gap_eV": 2.94, "stable_charges": [2, 0], "further_charges_may_be_stable": true, "transition_levels": [{"charges": "+2/0", "above_valence_band_eV": 0.65, "below_conduction_band_eV": 2.29}]}, "ground_state": {"method": "r²SCAN", "program": "our DFT code", "energy_above_hull_meV_per_atom": 18, "magnetic_order": "none"}, "notes_on_the_results": {"notes": ["Charges from +2 to −2 were calculated, in a supercell of 48 atoms whose images lie 9.5 Å apart. There, at one mean-value k-point, away from Γ, VASP relaxed 18 defect structures with PBEsol, and then, with r²SCAN, the best at each charge that the defect held. A relaxation stops, often at its first step in the second functional, once it is predicted to gain under 4 meV more in the first or 8 meV in the second, and that gain is counted. One that runs out of steps may have up to 50 meV left. The size correction (after Kumagai and Oba) uses a static permittivity of 8.8.", "VASP then ran HSE06 on five of the defect's structures and on the perfect cell, with the atoms held. Those are the states that were stable in r²SCAN or might become so, and the hybrid hasn't tested any other charge. The valence-band top is the perfect cell's highest level, moved by r²SCAN's step from its k-point to the true top, and the gap of 2.9 eV is HSE06's by our DFT code.", "As the Fermi level rises through the gap, the defect's charge goes from +2 to 0. (+2/0) lies 0.65 eV above the valence-band top and 2.29 eV below the conduction-band bottom. It takes more than one electron at once, but there the charge +1 lies 0.03 eV higher, so near that a negative U isn't shown. No negative state was found to be stable in the gap (though the crossing (0/−1) lies only 0.34 eV inside the conduction band).", "Counting from the valence-band top, the study from r²SCAN's energies, in the same gap, has (+2/+1) at 0.51 eV; (+1/0) at 0.68 eV.", "At a charge of 0, it has 1 S at 2.09 Å and 2 Zn at 2.29 to 2.41 Å, and one S atom has moved 1.2 Å away from it. At a charge of +2, it has 2 S at 2.09 Å and 1 Zn at 2.35 Å, and one Zn atom has moved 1.3 Å away from it.", "Not every starting structure settled in the search for a distortion that traps a hole at a charge of −2, so a lower state at a charge of −1 may have been missed.", "HSE06 often makes so wide a gap too narrow, by a few tenths of an eV or, in the widest, by over 2 eV, so levels may lie further from one edge or both than is given, and one just inside the true gap may be missed."]}, "run_times": {"this_property": ["Our DFT code, r²SCAN single point (8 atoms, 54 k-points): 9 s on 4 vCPUs (Intel Xeon).", "Our DFT code, HSE06 single point with band energies (8 atoms, 54 k-points, bands at 1 k-point): 18 s on 16 vCPUs (AMD EPYC).", "Our DFT code, r²SCAN single point with band energies (8 atoms, 108 k-points, bands at 4 k-points): 9 s on 4 vCPUs (AMD EPYC).", "Our DFT code, r²SCAN DFPT Γ-point phonons, permittivity and Born charges with their ground state (8 atoms, 5×5×5 k-mesh, further k-points of its own for the field's response): 16 s on 16 vCPUs (AMD EPYC).", "pydefect, finite-size charge corrections, 30 runs: 2 to 4 s each on 4 vCPUs, summing to 73 s.", "Its runs, timed or not, include those on the perfect crystal, and the semilocal search for the defect's structures."]}}